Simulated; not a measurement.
{"reaction": "GeH3(iBu) → GeH3 + iBu", "what": "Loss of iBu from isobutylgermane as a radical, in the gas", "ligands": {"iBu": "isobutyl"}, "about": "Each species is calculated as one uncharged molecule in vacuum, in its lowest form found, whatever its form in a real solid, liquid or vapour. Molecules are chosen to fill series, and some have never been made.", "series": ["Loss of iBu from MH3(iBu) as a radical, in the gas", "Loss of X from GeH3X as a radical, in the gas", "Loss of iBu from Ge(iBu)Z3 as a radical, in the gas"], "method": {"program": "The DFT code, in Gaussian basis sets, with all electrons and scalar relativity (X2C).", "structures": "Shapes, conformers and spins were searched with the learned potential OrbMol-v2. The lowest few of each spin were then relaxed in PBE0-D3(BJ), which also gave the harmonic vibrations. That used x2c-TZVPPall on C and H, and the energies' basis on other atoms.", "energies": "Single points on those structures, each with a search for lower electronic states, in x2c-TZVPPall (quadruple zeta from K on) with added diffuse functions, and with no counterpoise correction. Open shells are unrestricted, and so is a singlet where that lowers it. Each species has the spin that is lowest in ωB97M-V, which is the main method. ωB97M(2) is a double hybrid.", "CCSD(T)": "On restricted Hartree–Fock orbitals, in x2c-TZVPPall, plus MP2's change on going to x2c-QZVPPall with added diffuse functions. Hf to Hg instead have cc-pwCVTZ-PP and cc-pwCVQZ-PP, with core potentials. The valence is correlated, with any shells just under it, and the rest is frozen. It isn't extrapolated to a complete basis.", "thermal_terms": "An ideal gas at 1 bar, of rigid rotors with PBE0-D3(BJ)'s unscaled harmonic vibrations. The entropy of modes under about 100 cm⁻¹ is damped by Grimme's formula. Only one conformer counts, so entropies and free energies of floppy molecules are rough. All the methods share these terms, and the spin–orbit shift.", "charges_and_bond_orders": "Intrinsic charges and spin populations come from the DFT code's own form of intrinsic atomic orbitals, and bond orders are Wiberg–Mayer indices in similar orbitals.", "spin_orbit_coupling": "Only degenerate radicals' first-order lowering is counted, from their PBE0 orbitals, or for a free atom from the DFT code's built-in PBE atom."}, "check_against_measurements": "On 36 measured main-group bond enthalpies (nearly all to H, halogens or alkyls, and none of them to Ga or In), ωB97M-V is off by a mean of 10 kJ/mol (3.1%), and passes the marks that were set beforehand. Its changes between like molecules are 18% off, and 40 of the 40 clear ones have the right sign. The other methods' mean errors are PBE0-D3(BJ) 4.7% on 39, r²SCAN-D4 5.4% on 39, ωB97M(2) 3.3%, CCSD(T) 3.3% on 38. Cases that the two ωB97M functionals were probably fitted to don't count for those.", "check_of_the_search": "Of 139 random reactions that were searched again, with 2.5 times the effort and other random starts, 0 of 263 species and 2 of 32 saddles came out over 4 kJ/mol lower. The largest fall in a barrier was 41 kJ/mol (13%). The reaction enthalpies moved by a mean of 0.1 kJ/mol (0.04%). That leaves out 1 whose repeat hadn't ended.", "products_less_reactants": {"enthalpy_at_298_K_kJ_per_mol": {"ωB97M-V": 311.7, "PBE0-D3(BJ)": 303.7, "r²SCAN-D4": 286.6, "ωB97M(2)": 320.7, "CCSD(T)": 317.4}, "agreement": "The 5 values agree on its sign. They span 34 kJ/mol, or 11% of ωB97M-V's.", "its_parts_kJ_per_mol": {"ωB97M-V electronic energy": 328.6, "spin–orbit shift": 0.0, "PBE0-D3(BJ) zero-point energy": -21.8, "heating to 298 K": 5.0}, "PBE0-D3(BJ)_entropy_at_298_K_J_per_mol_K": 172, "ωB97M-V_Gibbs_energy_at_1_bar_kJ_per_mol": {"298 K": 261, "500 K": 225, "700 K": 189}, "D3(BJ)_dispersion's_part_of_PBE0's_value_kJ_per_mol": 9.9}, "the_broken_bond_in_PBE0-D3(BJ)": {"ligand": "iBu", "distances_Å": {"Ge–C": 1.955}, "bond_order": 0.94, "relaxed_force_constant_N_per_m": 251, "ligand's_intrinsic_charge_e": -0.2, "ligand's_Bader_charge_e": -0.33, "electronic_energy_to_part_the_unrelaxed_fragments_kJ_per_mol": 356, "their_relaxation_afterwards_kJ_per_mol": {"the rest": -2, "the ligand": -34}}, "ceilings_on_the_rate": {"method": "A rough ceiling, as no path was searched: the equilibrium constant, times the rate at which the two products would rejoin if every collision of hard spheres 5 Å across did so, and at most kT/h. A barrier to rejoining, a change of spin or the need to line up makes the real rate lower, perhaps by powers of ten. It's the forward rate alone, in the high-pressure limit, so a small molecule at a reactor's pressure can be far slower, and a surface far faster. The rates aren't checked against measurements, and an error of 10 kJ/mol changes one 8-fold at 300 °C. The methods share their entropies, whose error can be tenfold too, and isn't in the spread.", "200 °C": {"log10_of_the_rate_per_s": {"ωB97M-V": -15.5, "PBE0-D3(BJ)": -14.6, "r²SCAN-D4": -12.7, "ωB97M(2)": -16.5, "CCSD(T)": -16.1}, "spread_across_methods_in_powers_of_ten": 3.8, "in_ωB97M-V": {"set_by": "the products' parting", "ΔH_kJ_per_mol": 312, "log10_of_the_prefactor_of_exp(−ΔH/RT)_per_s": 19.0}}, "300 °C": {"log10_of_the_rate_per_s": {"ωB97M-V": -9.5, "PBE0-D3(BJ)": -8.7, "r²SCAN-D4": -7.2, "ωB97M(2)": -10.3, "CCSD(T)": -10.0}, "spread_across_methods_in_powers_of_ten": 3.1, "in_ωB97M-V": {"set_by": "the products' parting", "ΔH_kJ_per_mol": 312, "log10_of_the_prefactor_of_exp(−ΔH/RT)_per_s": 18.9}}, "400 °C": {"log10_of_the_rate_per_s": {"ωB97M-V": -5.3, "PBE0-D3(BJ)": -4.6, "r²SCAN-D4": -3.3, "ωB97M(2)": -6.0, "CCSD(T)": -5.7}, "spread_across_methods_in_powers_of_ten": 2.6, "in_ωB97M-V": {"set_by": "the products' parting", "ΔH_kJ_per_mol": 311, "log10_of_the_prefactor_of_exp(−ΔH/RT)_per_s": 18.9}}}, "species": [{"species": "GeH3(iBu)", "name": "isobutylgermane", "formula": "C4H12Ge", "spin": "singlet", "starts_relaxed": {"by the learned potential": 24, "by DFT, until clearly higher": 3}, "in_PBE0-D3(BJ)": {"bonds_to_the_centre": [{"ligand": "H", "count": 3, "distances_Å": {"Ge–H": 1.531}, "bond_order": 0.97, "relaxed_force_constant_N_per_m": 265, "ligand's_intrinsic_charge_e": -0.09}, {"ligand": "iBu", "count": 1, "distances_Å": {"Ge–C": 1.955}, "bond_order": 0.94, "relaxed_force_constant_N_per_m": 251, "ligand's_intrinsic_charge_e": -0.2}], "angles_degrees": {"C–Ge–H": [110, 112], "H–Ge–H": [108, 109]}, "centre's_charge_e": {"intrinsic": 0.47, "Bader": 1.41}, "dipole_moment_D": 0.88, "highest_filled_level_eV": -8.2, "orbital_gap_eV": 8.0, "zero_point_energy_kJ_per_mol": 380.7, "entropy_at_298_K_J_per_mol_K": 371, "strongest_harmonic_infrared_bands_[cm⁻¹,km/mol]": [[835, 128], [2134, 252], [2140, 119], [3111, 60], [3119, 65]], "atoms_Å": "Ge 0.000 0.000 0.000; H 0.498 -1.413 0.314; H -1.053 -0.100 -1.106; H 1.177 0.824 -0.534; C -1.904 2.738 0.464; C -0.901 2.346 1.539; C -1.322 2.903 2.892; C -0.714 0.833 1.619; H -2.880 2.288 0.667; H -1.590 2.411 -0.529; H -2.038 3.821 0.429; H 0.066 2.793 1.278; H -2.288 2.487 3.194; H -1.423 3.990 2.860; H -0.596 2.654 3.668; H -0.026 0.582 2.431; H -1.667 0.349 1.856"}}, {"species": "GeH3", "name": "germanium trihydride", "formula": "H3Ge", "spin": "doublet", "⟨S²⟩_in_ωB97M-V": 0.751, "starts_relaxed": {"by the learned potential": 16, "by DFT, until clearly higher": 3}, "in_PBE0-D3(BJ)": {"bonds_to_the_centre": [{"ligand": "H", "count": 3, "distances_Å": {"Ge–H": 1.531}, "bond_order": 0.98, "relaxed_force_constant_N_per_m": 261, "ligand's_intrinsic_charge_e": -0.07}], "angles_degrees": {"H–Ge–H": [111]}, "centre's_charge_e": {"intrinsic": 0.21, "Bader": 0.98}, "centre's_intrinsic_spin_population": 0.97, "dipole_moment_D": 0.02, "highest_filled_level_eV": -6.28, "orbital_gap_eV": 3.5, "zero_point_energy_kJ_per_mol": 52.6, "entropy_at_298_K_J_per_mol_K": 230, "strongest_harmonic_infrared_bands_[cm⁻¹,km/mol]": [[697, 41], [858, 100], [2096, 14], [2142, 283]], "atoms_Å": "Ge 0.000 0.000 0.000; H -1.111 -0.764 -0.724; H 1.319 -0.076 -0.774; H -0.406 1.453 0.260"}}, {"species": "iBu", "name": "isobutyl radical", "formula": "C4H9", "smiles": "[CH2]C(C)C", "spin": "doublet", "⟨S²⟩_in_ωB97M-V": 0.753}], "run_times": ["search over shapes, conformers and spins, with the learned potential OrbMol-v2, 3 runs (4 to 17 atoms): 13 to 102 s each on 4 vCPUs (AMD EPYC, Intel Xeon).", "PBE0-D3(BJ) relaxations and vibrations, in the DFT code (17 atoms): 114 s on 8 vCPUs (AMD EPYC).", "single points in four functionals, with PBE0's charges and bond orders, in the DFT code (17 atoms): 52 s on 8 vCPUs (AMD EPYC).", "PBE0-D3(BJ) relaxations and vibrations, in the DFT code, 2 runs (4 to 13 atoms): 29 to 43 s each on 4 vCPUs (AMD EPYC).", "single points in four functionals, with PBE0's charges and bond orders, in the DFT code, 2 runs (4 to 13 atoms): 13 to 35 s each on 4 vCPUs (AMD EPYC).", "CCSD(T) in a triple-zeta basis, and MP2 in a quadruple-zeta one, in the DFT code (17 atoms): 91 s on 16 vCPUs (AMD EPYC).", "CCSD(T) in a triple-zeta basis, and MP2 in a quadruple-zeta one, in the DFT code (4 atoms): 5 s on 4 vCPUs (AMD EPYC).", "CCSD(T) in a triple-zeta basis, and MP2 in a quadruple-zeta one, in the DFT code (13 atoms): 80 s on 8 vCPUs (AMD EPYC).", "PBE0-D3(BJ) single points of the two unrelaxed fragments, in the DFT code (4 atoms): 5 s on 4 vCPUs (AMD EPYC)."]}